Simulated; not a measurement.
{"formula": "C10H22O2", "space_group": "P2_1/c", "property": "relaxed structure and formation energy", "method": {"name": "r²SCAN+rVV10", "program": "dft", "known_error": "On molecular and organic crystals with hydrogen in our tests, none with a Hubbard U, it put 14 formation energies 0.1 eV per atom below their measured enthalpies, and made volumes 5% too small, on average. Its competing phases and elements may have used any of our builds. Put on one zero, their energies agreed within 0.13 meV per atom in nine of ten, but about one magnetic run in fifty ended in another state."}, "notes": ["The hull is built from a list of measured and predicted phases of these elements, in the same method. Most of those were relaxed by a learned potential and then loosely by DFT, which in a few left the potential's cell as it was.", "The formation energy leaves out zero-point energy, which matters with so much hydrogen.", "The cohesive energy is relative to free atoms, and not to free molecules.", "An organic compound can lie far above the hull and still keep, since its bonds change only over high barriers.", "The groups are judged by their atoms' distances, and leave out bonds to metals.", "A label such as C1 counts that element's sites, in the structure's order.", "The formation energy is relative to graphite, H₂ molecules and O₂ molecules.", "Our list of phases has no other structure of this formula, so none was compared.", "In a crystal of molecules, the gap in r²SCAN+rVV10 was typically 35 to 45% narrower than by G₀W₀ in our tests."], "structure": {"cell": {"a": 4.669, "b": 5.028, "c": 20.583, "beta": 94.04}, "sites": [["C", "4e", 0.0498, 0.1343, 0.0135], ["C", "4e", 0.2682, 0.1133, 0.0718], ["C", "4e", 0.3105, 0.1294, 0.3188], ["C", "4e", 0.3693, 0.1174, 0.5982], ["C", "4e", 0.4089, 0.6398, 0.8442], ["H", "4e", 0.0258, 0.2697, 0.2525], ["H", "4e", 0.1365, 0.749, 0.4728], ["H", "4e", 0.1424, 0.25, 0.9749], ["H", "4e", 0.1764, -0.0002, 0.1109], ["H", "4e", 0.2185, 0.2445, 0.3577], ["H", "4e", 0.1845, 0.0034, 0.613], ["H", "4e", 0.222, 0.7477, 0.3584], ["H", "4e", 0.4539, 0.5021, 0.558], ["H", "4e", 0.4944, 0.2427, 0.3029], ["H", "4e", 0.4584, 0.0024, 0.559], ["H", "4e", 0.5007, 0.748, 0.3051], ["O", "4e", 0.1003, 0.0939, 0.2657]], "relaxed_in": "r²SCAN+rVV10", "before_relaxation": {"source": "a measured one from the Crystallography Open Database", "space_group": "P2_1/c", "cell": {"a": 4.94, "b": 5.16, "c": 21.148, "beta": 96.69}, "sites": [["C", "4e", 0.0546, 0.1285, 0.0135], ["C", "4e", 0.2676, 0.1004, 0.0713], ["C", "4e", 0.3006, 0.087, 0.3195], ["C", "4e", 0.3771, 0.1419, 0.5979], ["C", "4e", 0.4061, 0.6704, 0.845], ["H", "4e", 0.0305, 0.2101, 0.2512], ["H", "4e", 0.0945, 0.7313, 0.4751], ["H", "4e", 0.1345, 0.2212, 0.9806], ["H", "4e", 0.1861, 0.0085, 0.1038], ["H", "4e", 0.2291, 0.1835, 0.3526], ["H", "4e", 0.2301, 0.0414, 0.6105], ["H", "4e", 0.2587, 0.7279, 0.3579], ["H", "4e", 0.415, 0.5023, 0.5595], ["H", "4e", 0.4486, 0.186, 0.3058], ["H", "4e", 0.4551, 0.0493, 0.5652], ["H", "4e", 0.4838, 0.7342, 0.3125], ["O", "4e", 0.0957, 0.0449, 0.2677]]}}, "values": {"formation_energy_eV_per_atom": -0.289, "energy_above_hull_meV_per_atom": 69, "cohesive_energy_eV_per_atom": 4.24, "band_gap_eV": 6.26, "gap_is_direct": false, "least_direct_gap_eV": 6.34, "density_g_per_cm3": 1.2, "volume_Å3_per_atom": 7.09, "magnetic_order": "none", "covalent_groups_of_non_metals_per_formula_unit": {"C10H22O2": 1}, "dimensions_of_bonding": 0, "is_polar": false, "nearest_neighbours_Å": {"H–O": 0.98, "C–H": 1.09}, "neighbours": {"C1, C2, C4 and C5": "2 H at 1.09 to 1.10 Å (105 to 107° apart) and 2 C at 1.51 to 1.52 Å (C–C–C 112 to 113°)", "C3": "2 H at 1.10 Å (107° apart), 1 O at 1.43 Å and 1 C at 1.51 Å (O–C–C 109°)", "H1": "1 O at 0.98 Å, facing 1 O at 1.76 Å (O–H···O 176°)", "H2, H3, H4, H5, H6, H7, H8, H9, H10 and H11": "1 C at 1.09 to 1.10 Å", "O": "1 H at 0.98 Å and 1 C at 1.43 Å"}, "lowest_mixture_of_other_formulas": [{"formula": "CH4", "space_group": "I-43m", "share_of_atoms": 0.662, "formation_energy_eV_per_atom": -0.258, "structure_is_from": "the Materials Project"}, {"formula": "H2O", "space_group": "R-3", "share_of_atoms": 0.176, "formation_energy_eV_per_atom": -1.067, "structure_is_from": "the Materials Project"}, {"formula": "C", "share_of_atoms": 0.162}], "energy_above_that_mixture_meV_per_atom": 69}, "measured": ["Measured at 298 K: a = 4.940 Å, b = 5.160 Å, c = 21.148 Å and β = 96.69° (Nakamura and Sato, Acta Crystallographica C, 1999; COD 2009004). The relaxed volume is 10.0% smaller. In the measured cell, the relaxed fractional coordinates put every atom but H within 0.26 Å of its measured place, and every H within 0.38 Å. A measured place of H is often rough, above all where it was found with X-rays, which hardly see H and put it too near the atom that it is bonded to."], "notes_on_the_results": {"notes": ["DFT reaches this structure both by itself and after a learned potential has taken the relaxation's first steps. No distortion of lower symmetry was looked for, except any that an order of spins or orbitals brings, so the crystal may be unstable against one.", "Its volume ends 10% smaller than in the measured structure from which it began. The calculation leaves out thermal and zero-point expansion.", "The strongest bonds, judged by their lengths, form separate C₁₀H₂₂O₂ groups, and the shortest contact between those is H–O at 1.76 Å. Between atoms other than H it is O–O at 2.74 Å.", "No moments survive from a start with parallel spins.", "The band gap is indirect, from the zone-boundary point k = (0.5, 0, 0) to a point near k = (0.14, 0, 0). The least direct gap lies at a point near k = (0.2, 0, 0). Here k is in the reciprocal axes of the conventional cell."]}, "run_times": {"relaxation_and_ground_state": ["The learned potential PET-MAD, first guess at the structure, which DFT may not use (68 atoms): 31 s on 4 vCPUs (AMD EPYC).", "r²SCAN+rVV10 single point, 2 runs (68 atoms, 25 k-points, spin-polarised): 10 to 24 s each on 16 vCPUs.", "r²SCAN+rVV10 relaxation, 5 runs (68 atoms): from 6 s (18 k-points, 2 steps) to 19 s (18 k-points, 9 steps) on 16 vCPUs, summing to 61 s.", "r²SCAN+rVV10 single point with band energies, 2 runs (68 atoms, 24 k-points): 10 s (bands at 25 k-points) and 16 s (bands at 68 k-points) on 16 vCPUs (AMD EPYC).", "Together these used 34 vCPU-minutes."]}}